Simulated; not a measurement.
{"formula": "TiV2C", "space_group": "Cmcm", "property": "electric field gradients and quadrupole couplings", "method": {"name": "r²SCAN", "program": "dft", "known_error": "In our tests on 74 crystals, 83 quadrupole couplings of various elements lay typically 10% from the measured ones, and within 25% four times in five, though small ones can be far off."}, "notes": ["The gradients are for atoms at rest. Vzz is the tensor's principal value of largest size. A coupling is the size of eQVzz/h, for the isotope's tabulated quadrupole moment Q (Stone, IAEA, INDC(NDS)-0833, 2021)."], "caution": "Some of these results are doubtful; see the notes after them.", "structure": {"cell": {"a": 3.068, "b": 8.719, "c": 6.847}, "sites": [["Ti", "4c", 0, 0.0519, 0.25], ["V", "8f", 0, 0.3477, 0.0565], ["C", "4c", 0, 0.7631, 0.25]], "relaxed_in": "r²SCAN", "starting_structure": "a calculated one from the Alexandria database"}, "values": {"sites": {"Ti": {"Vzz_1e21_V_per_m2": -2.65, "asymmetry": 0.97, "isotope": "49Ti", "quadrupole_coupling_size_MHz": 15.8, "highest_NQR_line_MHz": 3.05}, "V": {"Vzz_1e21_V_per_m2": 2.09, "asymmetry": 0.5, "Vzz_axis": "along a", "isotope": "51V", "quadrupole_coupling_size_MHz": 2.63, "highest_NQR_line_MHz": 0.549}, "C": {"Vzz_1e21_V_per_m2": 0.78, "asymmetry": 0.37}}}, "ground_state": {"method": "r²SCAN", "program": "dft", "energy_above_hull_meV_per_atom": 85, "magnetic_order": "none"}, "notes_on_the_results": {"notes": ["By Löwdin's projections, V's d orbitals hold 3.94 electrons, and dxy + dx²−y² − (dxz + dyz)/2 − dz² is +0.03, with z along the axis of Vzz. These counts move charge from anions to cations, so they compare only between sites with like neighbours, and to about 0.03 electron. A positive imbalance makes Vzz more positive, but uneven p orbitals, which aren't counted, often outweigh it.", "At Ti and C, a coarser mesh of k-points may change the gradient by up to a quarter, or by 0.04 × 10²¹ V/m² where it is small.", "Where the asymmetry is near 1, Vzz's sign and axis say little."]}, "run_times": {"this_property": ["r²SCAN single point with electric field gradients, 2 runs (8 atoms): 12 s (2,100 k-points) and 17 s (4,356 k-points) on 16 vCPUs (AMD EPYC).", "r²SCAN single point (8 atoms, 960 k-points): 23 s on 4 vCPUs (AMD EPYC).", "Together these used 9.3 vCPU-minutes."]}}